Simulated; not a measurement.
{"series": "RhO(hfac)* → RhO* + hfac* (hfac is hexafluoroacetylacetonate, C5HO2F6), on the clean faces of conductors", "what_changes": "the face", "about": "These values are gathered from the members' own records, and the series may have further members that aren't given here. A pair of members is compared in the methods that have both. The methods disagree on it if two put it in opposite orders, each by more than any stated margin, and it's otherwise too close to tell if one is within that margin. Signs are counted likewise. A percentage is null where the mean size is within the margin. Agreement between methods doesn't show that they're right.", "quantities": [{"quantity": "the reaction's energy, in eV", "methods_and_checks": ["Plane-wave PAW DFT. rev-vdW-DF2 made the structures and vibrations, from starts that learned potentials proposed, and r²SCAN+rVV10, optB88-vdW and RPBE are single points on those structures. optB88-vdW is close kin to rev-vdW-DF2, so their agreement shows little, and RPBE has no dispersion, so it binds large fragments too weakly. A star marks what is adsorbed. Each fragment is alone in its cell on a clean face, where a film that grows is crowded and rough. Energies are electronic, with no zero-point energy unless they say so. Against 9 binding energies of H, O and small molecules on Ru, Rh and Ir, derived from measurements, the mean absolute error was 0.33 eV (29% of the mean size) in rev-vdW-DF2, 0.49 (43%) in r²SCAN+rVV10, 0.33 (29%) in optB88-vdW and 0.29 (25%) in RPBE. In rev-vdW-DF2, all of them were too strong. RPBE's error is mostly that of NH₃ and two alkanes, which it binds too weakly or not at all. In rev-vdW-DF2, 7 differences between them of over 0.2 eV (0.61 on average) were 25% off, and 100% had the right sign. So rev-vdW-DF2 missed our pass mark (0.2 eV and 25%, with differences under 50% off and 85% right in sign). Trends between faces are barely tested. No measured case had a halogen, a precursor or a large ligand, or was on Mo or a compound. In all 26 whole reactions that were checked against tabulated enthalpies (of metal halides, carbonyls and RuO₄), all four methods put the way from the gaseous precursor to the film too far uphill, by a mean 1.6 to 1.9 eV a molecule (47% to 57% of the mean size). Their spread doesn't show this error, and how it's shared among the steps is unknown."], "members": [{"member": "Rh(100)", "rev-vdW-DF2": 0.24, "r²SCAN+rVV10": 0.3, "optB88-vdW": 0.22, "RPBE": 0.05}, {"member": "Rh(111)", "rev-vdW-DF2": 0.58, "r²SCAN+rVV10": 0.54, "optB88-vdW": 0.61, "RPBE": 0.68}, {"member": "Rh(211)", "rev-vdW-DF2": -0.13, "r²SCAN+rVV10": -0.18, "optB88-vdW": -0.1, "RPBE": -0.01}], "agreement": {"margin": 0.05, "all methods but RPBE": {"on_each_member's_sign": {"agree": 3, "disagree": 0}, "on_each_pair's_order": {"agree": 3, "disagree": 0}}, "all methods": {"on_each_member's_sign": {"agree": 1, "disagree": 0, "too_close_to_tell": 2}, "on_each_pair's_order": {"agree": 3, "disagree": 0}}, "r²SCAN+rVV10 against rev-vdW-DF2": {"on_each_member's_sign": {"agree": 3, "disagree": 0}, "on_each_pair's_order": {"agree": 3, "disagree": 0}, "mean_difference": -0.01, "mean_absolute_difference_as_percent_of_the_mean_size": 15.8, "mean_absolute_difference_in_changes_between_members_as_percent_of_their_mean_size": 15.5}, "optB88-vdW against rev-vdW-DF2": {"on_each_member's_sign": {"agree": 3, "disagree": 0}, "on_each_pair's_order": {"agree": 3, "disagree": 0}, "mean_difference": 0.0133, "mean_absolute_difference_as_percent_of_the_mean_size": 8.4, "mean_absolute_difference_in_changes_between_members_as_percent_of_their_mean_size": 7.0}, "RPBE against rev-vdW-DF2": {"on_each_member's_sign": {"agree": 1, "disagree": 0, "too_close_to_tell": 2}, "on_each_pair's_order": {"agree": 3, "disagree": 0}, "mean_difference": 0.01, "mean_absolute_difference_as_percent_of_the_mean_size": 43.2, "mean_absolute_difference_in_changes_between_members_as_percent_of_their_mean_size": 43.7}}}, {"quantity": "the barrier, as the rise from the reactants to the highest of them, the top and the products, in eV", "methods_and_checks": ["Plane-wave PAW DFT. rev-vdW-DF2 made the structures and vibrations, from starts that learned potentials proposed, and r²SCAN+rVV10, optB88-vdW and RPBE are single points on those structures. optB88-vdW is close kin to rev-vdW-DF2, so their agreement shows little, and RPBE has no dispersion, so it binds large fragments too weakly. A star marks what is adsorbed. Each fragment is alone in its cell on a clean face, where a film that grows is crowded and rough. Energies are electronic, with no zero-point energy unless they say so. Against 15 barriers of small molecules on Ru, Rh, Ir and NiAl, derived from measurements (three are those of functionals that match molecular beams, one of them RPBE), the mean absolute error was 0.41 eV (46% of the mean size) in rev-vdW-DF2, 0.50 (55%) in r²SCAN+rVV10, 0.35 (39%) in optB88-vdW and 0.16 (18%) in RPBE. On average rev-vdW-DF2 put the 7 from the gas 0.56 eV (77%) too low, the 5 splittings on the surface 0.29 eV (31%) too low and the 3 recombinations 0.28 eV (22%) too high. In rev-vdW-DF2, 29 differences between them of over 0.2 eV (0.87 on average) were 58% off, and 86% had the right sign. So rev-vdW-DF2 missed our pass mark (0.2 eV and 25%, with differences under 50% off and 85% right in sign). RPBE met it. Trends between faces are barely tested. No measured case had a halogen, a precursor or a large ligand, or was on Mo or a silicide. In all 26 whole reactions that were checked against tabulated enthalpies (of metal halides, carbonyls and RuO₄), all four methods put the way from the gaseous precursor to the film too far uphill, by a mean 1.6 to 1.9 eV a molecule (47% to 57% of the mean size). Their spread doesn't show this error, and how it's shared among the steps is unknown."], "members": [{"member": "Rh(100)", "note": "The Rh–O distance is already 2.41 Å in the minimum before this saddle, which is past what counts as a bond. ", "rev-vdW-DF2": 0.54, "r²SCAN+rVV10": 0.55, "optB88-vdW": 0.53, "RPBE": 0.52}, {"member": "Rh(111)", "rev-vdW-DF2": 0.76, "r²SCAN+rVV10": 0.73, "optB88-vdW": 0.77, "RPBE": 0.91}, {"member": "Rh(211)", "note": "The saddle's mode hardly changes the reacting Rh–O distance, so it's mainly another motion, such as a turn, a slide or an approach to the slab. ", "rev-vdW-DF2": 0.66, "r²SCAN+rVV10": 0.7, "optB88-vdW": 0.6, "RPBE": 0.2}], "agreement": {"margin": 0.05, "all methods but RPBE": {"on_each_member's_sign": {"agree": 3, "disagree": 0}, "on_each_pair's_order": {"agree": 2, "disagree": 0, "too_close_to_tell": 1}}, "all methods": {"on_each_member's_sign": {"agree": 3, "disagree": 0}, "on_each_pair's_order": {"agree": 1, "disagree": 1, "too_close_to_tell": 1}}, "r²SCAN+rVV10 against rev-vdW-DF2": {"on_each_member's_sign": {"agree": 3, "disagree": 0}, "on_each_pair's_order": {"agree": 2, "disagree": 0, "too_close_to_tell": 1}, "mean_difference": 0.00667, "mean_absolute_difference_as_percent_of_the_mean_size": 4.1, "mean_absolute_difference_in_changes_between_members_as_percent_of_their_mean_size": 31.8}, "optB88-vdW against rev-vdW-DF2": {"on_each_member's_sign": {"agree": 3, "disagree": 0}, "on_each_pair's_order": {"agree": 3, "disagree": 0}, "mean_difference": -0.02, "mean_absolute_difference_as_percent_of_the_mean_size": 4.1, "mean_absolute_difference_in_changes_between_members_as_percent_of_their_mean_size": 31.8}, "RPBE against rev-vdW-DF2": {"on_each_member's_sign": {"agree": 3, "disagree": 0}, "on_each_pair's_order": {"agree": 2, "disagree": 1}, "mean_difference": -0.11, "mean_absolute_difference_as_percent_of_the_mean_size": 32.1, "mean_absolute_difference_in_changes_between_members_as_percent_of_their_mean_size": 277.3}}}]}